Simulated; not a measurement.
{"formula": "Na2O2·8H2O", "space_group": "C2/c", "property": "spin–orbit splittings at the band edges", "method": {"name": "r²SCAN with spin–orbit coupling", "program": "dft", "known_error": "In our tests on 11 semiconductors with no atom heavier than tellurium, r²SCAN's split-off energies were typically 5% under the measured ones (in Carrier and Wei, arXiv:cond-mat/0403409), while its gaps are usually too narrow, and its spin splittings have had only one test against measurement (Sakano et al., arXiv:1205.3005)."}, "notes": ["The bands, and so the gap, were made self-consistent with spin–orbit coupling, with no atom moved.", "The crystal has an inversion, which with time reversal keeps every level twofold, so no band's spins are split.", "Coordinates of k are in the reciprocal axes of the conventional cell.", "The remaining notes are on the crystal's structure and ground state.", "The gap in r²SCAN+rVV10 is typically 20 to 30% too narrow, by our tests."], "values": {"r²SCAN_gap_without_the_coupling_eV": 4.4, "r²SCAN_gap_with_the_coupling_eV": 4.4, "valence_top_at": "near k = (0.58, 0, −0.58)", "conduction_bottom_at": "Γ", "valence_spin_splitting_meV": 0, "valence_spin_splitting_coefficient_α_eV_Å": 0, "conduction_spin_splitting_meV": 0, "conduction_spin_splitting_coefficient_α_eV_Å": 0}, "structure": {"cell": {"a": 14.143, "b": 6.391, "c": 11.007, "beta": 118.22}, "sites": [["Na", "8f", 0.2014, 0.0057, 0.432], ["O", "8f", 0.0192, 0.4772, 0.6983], ["O", "8f", 0.0419, 0.1622, 0.4164], ["O", "8f", 0.1118, 0.1264, 0.7043], ["O", "8f", 0.1449, 0.3035, 0.014], ["O", "8f", 0.2128, 0.3403, 0.3438], ["H", "8f", 0.0215, 0.3075, 0.3754], ["H", "8f", 0.0542, 0.0202, 0.6655], ["H", "8f", 0.0688, 0.174, 0.5157], ["H", "8f", 0.0766, 0.2616, 0.7087], ["H", "8f", 0.081, 0.3689, 0.9347], ["H", "8f", 0.1195, 0.2585, 0.0771], ["H", "8f", 0.1441, 0.4135, 0.2855], ["H", "8f", 0.2375, 0.1308, 0.6923]], "relaxed_in": "r²SCAN+rVV10", "starting_structure": "a calculated one from the Materials Project"}, "ground_state": {"method": "r²SCAN+rVV10", "program": "dft", "energy_above_hull_meV_per_atom": 16, "magnetic_order": "none"}, "notes_on_the_results": {"notes": ["Without the coupling, neither edge is a threefold level that lies clear of the other bands, so no split-off energy is given."]}, "run_times": {"this_property": ["r²SCAN single point, 2 runs (56 atoms): 7 s (24 k-points) and 11 s (100 k-points) on 16 vCPUs (AMD EPYC).", "r²SCAN single point with band energies, 2 runs (56 atoms, 24 k-points): 11 s (bands at 38 k-points) and 17 s (bands at 79 k-points) on 16 vCPUs (AMD EPYC).", "r²SCAN+SOC single point with band energies (56 atoms, 24 k-points, with a search for the band edges over many further k-points): 20 s on 16 vCPUs (AMD EPYC).", "Together these used 18 vCPU-minutes."]}}